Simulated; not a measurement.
{"formula": "Ti2PdN", "space_group": "Cmcm", "property": "electric field gradients and quadrupole couplings", "method": {"name": "r²SCAN", "program": "dft", "known_error": "In our tests on 74 crystals, 83 quadrupole couplings of various elements lay typically 10% from the measured ones, and within 25% four times in five, though small ones can be far off."}, "notes": ["The gradients are for atoms at rest. Vzz is the tensor's principal value of largest size. A coupling is the size of eQVzz/h, for the isotope's tabulated quadrupole moment Q (Stone, IAEA, INDC(NDS)-0833, 2021). A site's number counts its element's sites in the structure's order."], "caution": "Some of these results are doubtful; see the notes after them.", "structure": {"cell": {"a": 2.927, "b": 16.318, "c": 4.237}, "sites": [["Ti", "4c", 0, 0.1098, 0.25], ["Ti", "4c", 0, 0.2866, 0.25], ["Pd", "4c", 0, 0.4509, 0.25], ["N", "4c", 0, 0.699, 0.25]], "relaxed_in": "r²SCAN", "starting_structure": "a calculated one from the Alexandria database"}, "values": {"sites": {"Ti1": {"Vzz_1e21_V_per_m2": 1.89, "asymmetry": 0.02, "isotope": "49Ti", "quadrupole_coupling_size_MHz": 11.3, "highest_NQR_line_MHz": 2.42}, "Ti2": {"Vzz_1e21_V_per_m2": -0.58, "asymmetry": 0.95, "isotope": "49Ti", "quadrupole_coupling_size_MHz": 3.47, "highest_NQR_line_MHz": 0.672}, "Pd": {"Vzz_1e21_V_per_m2": null}, "N": {"Vzz_1e21_V_per_m2": 0.55, "asymmetry": 0.08, "Vzz_axis": "along c (towards a neighbouring Ti)", "isotope": "14N", "quadrupole_coupling_size_MHz": 0.274, "highest_NQR_line_MHz": 0.211}}}, "ground_state": {"method": "r²SCAN", "program": "dft", "energy_above_hull_meV_per_atom": 22, "magnetic_order": "none"}, "notes_on_the_results": {"notes": ["In 10²¹ V/m², Vzz comes out as −4.56 (asymmetry 0.34) at Pd. That isn't given as a value, since it's what is left of large parts that cancel, on which our codes have disagreed.", "By Löwdin's projections, N's p orbital along the axis of Vzz holds 1.42 electrons, and the two across it 1.42 each on average. These counts move charge from anions to cations, so they compare only between sites with like neighbours, and to about 0.03 electron. In our tests an imbalance of under 0.2 electron followed the gradient poorly.", "At Ti1 and Ti2, a coarser mesh of k-points may change the gradient by up to a quarter, or by 0.04 × 10²¹ V/m² where it is small.", "Where the asymmetry is near 1, Vzz's sign and axis say little."]}, "run_times": {"this_property": ["r²SCAN single point with electric field gradients, 2 runs (8 atoms): 10 s (1,980 k-points) and 21 s (4,160 k-points) on 16 vCPUs (AMD EPYC).", "r²SCAN single point (8 atoms, 960 k-points): 34 s on 4 vCPUs (AMD EPYC).", "Together these used 11 vCPU-minutes."]}}